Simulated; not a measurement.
{"formula": "WOs3", "space_group": "P6_3/mmc", "property": "Bader charges", "method": {"name": "r²SCAN, with Bader's analysis of the density", "program": "our DFT code", "known_error": "In our tests on over 100 crystals, our DFT code's and VASP's mean charges of an element differed by 0.01 e in the median, and by about 0.3 e at most, in perchlorates, where our DFT code's match a calculation with all the electrons."}, "notes": ["A Bader charge is not an oxidation state: in a salt it's usually smaller, and in an alloy it also counts how the atoms share the space.", "Our own script averages the atoms' charges, and gives any maximum of the density on a bond between two like atoms of a non-metal or metalloid to those atoms.", "Electrons between the atoms, as in an electride, count as an atom's unless the density has a maximum there.", "The values leave out spin–orbit coupling."], "structure": {"cell": {"a": 5.518, "c": 4.384}, "sites": [["W", "2c", "1/3", "2/3", 0.25], ["Os", "6h", 0.8337, 0.6674, 0.25]], "relaxed_in": "r²SCAN", "starting_structure": "a calculated one from the Materials Project"}, "values": {"mean_charges_e": {"W": 1.05, "Os": -0.35}, "mean_basin_volumes_Å3": {"W": 12.3, "Os": 15.2}}, "ground_state": {"method": "r²SCAN", "program": "our DFT code", "energy_above_hull_meV_per_atom": 0, "magnetic_order": "none"}, "run_times": {"this_property": ["Our DFT code, r²SCAN single point with Bader charges (8 atoms, 891 k-points): 21 s on 4 vCPUs (Intel Xeon)."]}}